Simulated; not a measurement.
{"formula": "HoI2Cl", "space_group": "C2/m", "property": "band gap", "method": {"name": "HSE06, without phonons or spin–orbit coupling, but for the values that name the coupling", "program": "our DFT code", "known_error": "In our tests on six semiconductors with 4f electrons in the core, HSE06's gap was narrower than the measured one, mostly an edge of absorption, by 0.35 eV on average and by up to 0.6."}, "notes": ["Real 4f levels can lie within the gap, and absorb light below it.", "Coordinates of k are in the reciprocal axes of the conventional cell.", "The remaining notes are on the crystal's structure and ground state.", "Ho is calculated as trivalent, with its 4f electrons held in the core, so their moment and levels are left out. Its PAW file is pslibrary's, regenerated with an added f projector that was set by agreement with VASP.", "The ground state's values with spin–orbit coupling are our DFT code's without it, plus the changes that VASP finds in r²SCAN, since our DFT code can't add it with our PAW files that hold 4f electrons in the core."], "caution": "The crystal's structure or ground state is in some doubt; see the notes after the results.", "structure": {"cell": {"a": 7.437, "b": 12.25, "c": 7.277, "beta": 108.54}, "sites": [["Ho", "4g", 0, 0.1607, 0], ["I", "8j", 0.249, 0.169, 0.7468], ["Cl", "4i", 0.1933, 0, 0.2116]], "relaxed_in": "r²SCAN+rVV10", "starting_structure": "a calculated one from the Open Quantum Materials Database"}, "values": {"band_gap_eV": 3.83, "gap_type": "indirect", "valence_top_at": "zone-boundary point k = (0, 1, 0)", "conduction_bottom_at": "zone-boundary point k = (0.5, 0.5, −0.5)", "least_direct_gap_eV": 3.95, "least_direct_gap_at": "zone-boundary point k = (0, 1, 0)", "band_gap_with_spin_orbit_eV": 3.68, "least_direct_gap_with_spin_orbit_eV": 3.8}, "ground_state": {"method": "r²SCAN+rVV10", "program": "our DFT code", "energy_above_hull_meV_per_atom": 20, "band_gap_eV": 3.23, "band_gap_with_spin_orbit_eV": 3.08, "magnetic_order_without_4f_moments": "none"}, "notes_on_the_results": {"notes": ["The gap with spin–orbit coupling is HSE06's, less the 0.15 eV that the coupling takes from the gap in VASP's r²SCAN on this structure. That is only an estimate, and may be too wide, since VASP's band edges weren't searched for. The least direct gap with it is estimated in the same way. The coupling can't be added in our DFT code, since our PAW files with 4f electrons in the core are only scalar-relativistic.", "The remaining notes are on the crystal's structure and ground state.", "The ground state's band edges weren't searched for again with spin–orbit coupling, so its gap with that may be too wide."]}, "run_times": {"this_property": ["Our DFT code, HSE06 single point with band energies (8 atoms, 3×3×3 k-mesh, bands at 6 k-points): 92 s on 16 vCPUs (Intel Xeon)."]}}